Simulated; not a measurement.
{"formula": "Mg8Ir", "space_group": "I4/mmm", "property": "orbital make-up of the electronic states", "method": {"name": "r²SCAN, with Löwdin's projections of the states", "program": "our DFT code", "known_error": "In our tests on 61 crystals, our DFT code and VASP agreed within 0.05 eV on a centre and 1 point on a share nine times in ten, but another choice of orbitals often changes a share by 10 to 60% of itself, and typically moves a centre by 0.1 eV, or by 0.3 for an early metal's d and 0.7 for a metal's p."}, "notes": ["Our DFT code projects the states on free atoms' orbitals, made orthogonal by Löwdin's method, and our own script averages over energy, so counts and shares are approximate.", "A shell's centre is the mean energy of the middle 80% of its filled states, over all its element's atoms, and its marks are the means around their 10% and 90% points. Its count includes its share of the bonds, so a formally empty shell has one too.", "Energies are from the Fermi level, and states are counted down to −12 eV. A shell may have gaps between its marks, so its centre is a mean and needn't be a level. Weight in a distant band can pull a mark far out, and the centre too.", "Densities of states are of both spins, and are converged to about 5%, except beside narrow peaks and in dips. Those at the Fermi level are averaged over about 0.1 eV, so beside a steep edge they take in its tail.", "These states are calculated without spin–orbit coupling, which would split Ir 5d."], "caution": "Some of these results are doubtful; see the notes after them.", "structure": {"cell": {"a": 9.539, "c": 3.946}, "sites": [["Mg", "8h", 0.3494, 0.3494, 0], ["Mg", "8i", 0.3232, 0, 0], ["Ir", "2a", 0, 0, 0]], "relaxed_in": "r²SCAN", "starting_structure": "a calculated one from the Alexandria database"}, "values": {"filled_shells": {"Ir 5d": {"electrons_per_atom": 8.8, "centre_eV": -2.16, "lower_mark_eV": -3.3, "upper_mark_eV": -0.9}}, "states_at_the_fermi_level_per_eV_per_atom": 0.33, "mean_states_per_eV_per_atom_in_ranges_from_the_fermi_level": {"−1.5 to 0 eV": 0.45, "−0.3 to 0 eV": 0.36, "0 to 0.3 eV": 0.34, "0 to 1.5 eV": 0.35}, "shares_at_the_fermi_level_percent": {"Ir 5d": 13, "the rest": 87}, "states_at_the_fermi_level_per_eV_per_atom_of_its_element": {"Ir 5d": 0.39}}, "ground_state": {"method": "r²SCAN", "program": "our DFT code", "energy_above_hull_meV_per_atom": 91, "magnetic_order": "none"}, "notes_on_the_results": {"notes": ["Within 1.5 eV of the Fermi level the density of states, per eV and atom and averaged over about 0.1 eV, is highest (0.69) at −1.10 eV. It stays above half of that from −1.33 to −0.08 eV. Within 1.5 eV of the Fermi level it is lowest (0.30) at −1.40 eV.", "The rest of the states lies in shells that aren't named, such as most elements' outer s, or in no orbital, as between the atoms. At the Fermi level it is so large that the named shells are a poor description. Most metals' empty p shells aren't projected on, so their neighbours' counts and shares take in part of that weight."]}, "run_times": {"this_property": ["Our DFT code, r²SCAN single point with density of states (9 atoms, 10×10×10 k-mesh, 18×18×18 k-mesh for the density of states): 29 s on 16 vCPUs (AMD EPYC)."]}}